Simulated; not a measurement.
{"reaction": "TiCp(OMe)3 + HF → TiCpF(OMe)2 + MeOH", "what": "Exchange of OMe in (cyclopentadienyl)trimethoxotitanium with HF, in the gas", "ligands": {"Cp": "cyclopentadienyl", "OMe": "methoxo"}, "about": "Each species is calculated as one uncharged molecule in vacuum, in its lowest form found, whatever its form in a real solid, liquid or vapour. Molecules are chosen to fill series, and some have never been made.", "series": ["Exchange of OMe in Ti(OMe)3Z with HF, in the gas", "Exchange of OMe in TiCp(OMe)3 with a co-reactant, in the gas"], "method": {"program": "The DFT code, in Gaussian basis sets, with all electrons and scalar relativity (X2C).", "structures": "Shapes, conformers and spins were searched with the learned potential OrbMol-v2. The lowest few of each spin were then relaxed in PBE0-D3(BJ), which also gave the harmonic vibrations. That used x2c-TZVPPall on C and H, and the energies' basis on other atoms.", "energies": "Single points on those structures, each with a search for lower electronic states, in x2c-TZVPPall (quadruple zeta from K on) with added diffuse functions, and with no counterpoise correction. Open shells are unrestricted, and so is a singlet where that lowers it. Each species has the spin that is lowest in ωB97M-V, which is the main method. ωB97M(2) is a double hybrid.", "CCSD(T)": "On restricted Hartree–Fock orbitals, in x2c-TZVPPall, plus MP2's change on going to x2c-QZVPPall with added diffuse functions. Hf to Hg instead have cc-pwCVTZ-PP and cc-pwCVQZ-PP, with core potentials. The valence is correlated, with any shells just under it, and the rest is frozen. It isn't extrapolated to a complete basis.", "thermal_terms": "An ideal gas at 1 bar, of rigid rotors with PBE0-D3(BJ)'s unscaled harmonic vibrations. The entropy of modes under about 100 cm⁻¹ is damped by Grimme's formula. Only one conformer counts, so entropies and free energies of floppy molecules are rough. All the methods share these terms, and the spin–orbit shift.", "charges_and_bond_orders": "Intrinsic charges and spin populations come from the DFT code's own form of intrinsic atomic orbitals, and bond orders are Wiberg–Mayer indices in similar orbitals.", "spin_orbit_coupling": "Only degenerate radicals' first-order lowering is counted, from their PBE0 orbitals, or for a free atom from the DFT code's built-in PBE atom."}, "check_against_measurements": "This reaction counts as unchecked, as the check had too few cases like it. On 30 measured exchange enthalpies (nearly all the mean, per ligand, of replacing all of a centre's halides, methyls or hydrides with HF or water), ωB97M-V is off by a mean of 5 kJ/mol (11%), and passes the marks that were set beforehand.", "check_of_the_search": "Of 139 random reactions that were searched again, with 2.5 times the effort and other random starts, 0 of 263 species and 2 of 32 saddles came out over 4 kJ/mol lower. The largest fall in a barrier was 41 kJ/mol (13%). The reaction enthalpies moved by a mean of 0.1 kJ/mol (0.04%). That leaves out 1 whose repeat hadn't ended.", "products_less_reactants": {"enthalpy_at_298_K_kJ_per_mol": {"ωB97M-V": -49.0, "PBE0-D3(BJ)": -45.5, "r²SCAN-D4": -48.8, "ωB97M(2)": -45.0, "CCSD(T)": -38.9}, "agreement": "The 5 values agree on its sign. They span 10 kJ/mol, or 21% of ωB97M-V's.", "its_parts_kJ_per_mol": {"ωB97M-V electronic energy": -53.3, "spin–orbit shift": 0.0, "PBE0-D3(BJ) zero-point energy": 8.0, "heating to 298 K": -3.8}, "PBE0-D3(BJ)_entropy_at_298_K_J_per_mol_K": 13, "ωB97M-V_Gibbs_energy_at_1_bar_kJ_per_mol": {"298 K": -53, "500 K": -57, "700 K": -61}, "D3(BJ)_dispersion's_part_of_PBE0's_value_kJ_per_mol": 7.9}, "barrier": {"path": "One step, in the reactant's spin, in which one molecule of the co-reactant binds to the centre, and passes a hydrogen to the leaving ligand's donor atom. No other mechanism was searched, and one may be faster. Any complex of the two reactants isn't calculated here. Where a Lewis acid meets a base such as NH3 or H2O, the barrier from their complex can be higher by 100 kJ/mol or more.", "search": "It's the lowest found in 40 tries with the learned potential OrbMol-v2, refined in PBE0-D3(BJ). Only the potential's own saddle, which lies close by, was followed downhill to both sides.", "check_against_measurements": "This kind of step is unchecked, as the check had no such case. A check on 9 measured activation energies (of β-hydride elimination from alkyls of B, Al and Ga, and of the decay of SiH4, Si2H6 and GeH4) missed its marks, as only 5 gave a saddle in PBE0. With ωB97M-V added for such saddles, 9 of the same cases give one, and ωB97M-V is off by a mean of 10 kJ/mol (6.3%), and most on Si2H6, whose saddle lies under its products. Its changes between like molecules are 83% off, and too few are clear for a verdict.", "notes": ["The saddle lies below the separate reactants, which first bind to each other."], "from_the_separate_reactants_to_the_saddle_without_tunnelling": {"enthalpy_at_298_K_kJ_per_mol": {"ωB97M-V": -16.1, "PBE0-D3(BJ)": -14.3, "r²SCAN-D4": -26.5, "ωB97M(2)": -16.0, "CCSD(T)": -13.4}, "agreement": "The 5 values agree on its sign. They span 13 kJ/mol, or 81% of ωB97M-V's.", "its_parts_kJ_per_mol": {"ωB97M-V electronic energy": -14.1, "spin–orbit shift": 0.0, "PBE0-D3(BJ) zero-point energy": 5.2, "heating to 298 K": -7.2}, "PBE0-D3(BJ)_entropy_at_298_K_J_per_mol_K": -166, "ωB97M-V_Gibbs_energy_at_1_bar_kJ_per_mol": {"298 K": 33, "500 K": 66, "700 K": 99}, "D3(BJ)_dispersion's_part_of_PBE0's_value_kJ_per_mol": -8.2}, "saddle_in_PBE0-D3(BJ)": {"imaginary_wavenumber_cm⁻¹": 314, "breaking": [{"bond": "F–H", "length_Å": 1.148, "order": 0.37}, {"bond": "Ti–O", "length_Å": 2.034, "order": 0.46}], "forming": [{"bond": "O–H", "length_Å": 1.172, "order": 0.44}, {"bond": "Ti–F", "length_Å": 2.368, "order": 0.17}], "moving_hydrogen's_intrinsic_charge_e": 0.41, "centre's_intrinsic_charge_e": 1.47, "atoms_Å": "Ti 0.000 0.000 0.000; C -2.064 0.957 0.632; C -1.882 -0.176 1.450; C -1.886 -1.311 0.620; C -2.095 -0.885 -0.708; C -2.203 0.516 -0.702; H -2.063 1.986 0.958; H -1.705 -0.169 2.515; H -1.702 -2.327 0.932; H -2.083 -1.520 -1.578; H -2.320 1.150 -1.567; C 0.472 0.400 -2.920; O 0.594 0.642 -1.554; H -0.518 0.703 -3.282; H 0.615 -0.662 -3.134; H 1.225 0.983 -3.459; C 0.653 1.820 2.330; O 0.729 1.244 1.072; H 0.906 1.098 3.115; H -0.354 2.203 2.536; H 1.355 2.657 2.396; C 2.469 -1.252 1.277; O 1.120 -1.431 0.913; H 2.841 -2.162 1.754; H 3.095 -1.029 0.406; H 2.556 -0.423 1.979; F 0.420 -2.040 -1.126; H 0.926 -1.993 -0.097"}}, "rates": {"method": "Transition-state theory for this one path, with no tunnelling or recrossing, for a free precursor molecule in 100 Pa of the co-reactant. It's capped where the step or its reverse would outrun the collisions of hard spheres 5 Å across. Where the two bind by over about 90 kJ/mol, most of the precursor can be held as their complex, and reacts more slowly than this. It's the forward rate alone, in the high-pressure limit, so a small molecule at a reactor's pressure can be far slower, and a surface far faster. The rates aren't checked against measurements, and an error of 10 kJ/mol changes one 8-fold at 300 °C. The methods share their entropies, whose error can be tenfold too, and isn't in the spread.", "200 °C": {"log10_of_the_rate_per_s": {"ωB97M-V": 3.2, "PBE0-D3(BJ)": 3.0, "r²SCAN-D4": 4.3, "ωB97M(2)": 3.2, "CCSD(T)": 2.9}, "spread_across_methods_in_powers_of_ten": 1.4, "in_ωB97M-V": {"set_by": "the saddle", "ΔH_kJ_per_mol": -18, "log10_of_the_prefactor_of_exp(−ΔH/RT)_per_s": 1.2}}, "300 °C": {"log10_of_the_rate_per_s": {"ωB97M-V": 3.0, "PBE0-D3(BJ)": 2.8, "r²SCAN-D4": 3.9, "ωB97M(2)": 2.9, "CCSD(T)": 2.7}, "spread_across_methods_in_powers_of_ten": 1.2, "in_ωB97M-V": {"set_by": "the saddle", "ΔH_kJ_per_mol": -18, "log10_of_the_prefactor_of_exp(−ΔH/RT)_per_s": 1.3}}, "400 °C": {"log10_of_the_rate_per_s": {"ωB97M-V": 2.8, "PBE0-D3(BJ)": 2.7, "r²SCAN-D4": 3.6, "ωB97M(2)": 2.8, "CCSD(T)": 2.6}, "spread_across_methods_in_powers_of_ten": 1.0, "in_ωB97M-V": {"set_by": "the saddle", "ΔH_kJ_per_mol": -18, "log10_of_the_prefactor_of_exp(−ΔH/RT)_per_s": 1.4}}}, "species": [{"species": "TiCp(OMe)3", "name": "(cyclopentadienyl)trimethoxotitanium", "formula": "C8H14O3Ti", "spin": "singlet", "starts_relaxed": {"by the learned potential": 32, "by DFT, until clearly higher": 3}, "in_PBE0-D3(BJ)": {"bonds_to_the_centre": [{"ligand": "Cp", "count": 1, "binds": "by 5 of its 5 possible donor atoms", "distances_Å": {"Ti–C": [2.373, 2.377, 2.378, 2.394, 2.395]}, "sum_of_those_bonds'_orders": 1.08, "ligand's_intrinsic_charge_e": -0.35}, {"ligand": "OMe", "count": 2, "distances_Å": {"Ti–O": 1.797}, "bond_order": 0.99, "relaxed_force_constant_N_per_m": 343, "ligand's_intrinsic_charge_e": -0.34}, {"ligand": "OMe", "count": 1, "distances_Å": {"Ti–O": 1.812}, "bond_order": 0.95, "relaxed_force_constant_N_per_m": 296, "ligand's_intrinsic_charge_e": -0.37}], "angles_degrees": {"Cp–Ti–O": [114, 115], "O–Ti–O": [103, 104, 106]}, "centre's_charge_e": {"intrinsic": 1.43, "Bader": 2.19}, "dipole_moment_D": 1.84, "highest_filled_level_eV": -6.84, "orbital_gap_eV": 6.23, "zero_point_energy_kJ_per_mol": 551.2, "entropy_at_298_K_J_per_mol_K": 526, "strongest_harmonic_infrared_bands_[cm⁻¹,km/mol]": [[828, 175], [1164, 228], [1189, 263], [1200, 642], [2984, 276]], "atoms_Å": "Ti 0.000 0.000 0.000; C -1.685 -0.288 1.652; C -1.813 -1.350 0.737; C -2.171 -0.810 -0.513; C -2.291 0.590 -0.363; C -1.992 0.911 0.969; H -1.383 -0.371 2.685; H -1.613 -2.390 0.940; H -2.302 -1.366 -1.429; H -2.526 1.293 -1.147; H -1.959 1.905 1.388; C -0.161 0.617 -3.009; O 0.304 0.386 -1.728; H 0.024 1.656 -3.305; H -1.239 0.426 -3.092; H 0.353 -0.037 -3.722; C 0.858 2.223 1.946; O 0.867 1.266 0.948; H 0.134 1.983 2.735; H 0.606 3.210 1.541; H 1.848 2.292 2.409; C 1.429 -2.254 1.358; O 1.006 -1.479 0.290; H 2.120 -3.027 1.005; H 1.951 -1.648 2.109; H 0.588 -2.756 1.855"}}, {"species": "HF", "name": "hydrogen fluoride", "formula": "HF", "smiles": "F", "spin": "singlet"}, {"species": "TiCpF(OMe)2", "name": "(cyclopentadienyl)fluorodimethoxotitanium", "formula": "C7H11FO2Ti", "spin": "singlet", "starts_relaxed": {"by the learned potential": 32, "by DFT, until clearly higher": 1}, "in_PBE0-D3(BJ)": {"bonds_to_the_centre": [{"ligand": "Cp", "count": 1, "binds": "by 5 of its 5 possible donor atoms", "distances_Å": {"Ti–C": [2.37, 2.37, 2.377, 2.377, 2.377]}, "sum_of_those_bonds'_orders": 1.13, "ligand's_intrinsic_charge_e": -0.32}, {"ligand": "F", "count": 1, "distances_Å": {"Ti–F": 1.797}, "bond_order": 0.77, "relaxed_force_constant_N_per_m": 352, "ligand's_intrinsic_charge_e": -0.52}, {"ligand": "OMe", "count": 2, "distances_Å": {"Ti–O": 1.787}, "bond_order": 1.02, "relaxed_force_constant_N_per_m": 359, "ligand's_intrinsic_charge_e": -0.32}], "angles_degrees": {"Cp–Ti–F": [113], "Cp–Ti–O": [115], "F–Ti–O": [104], "O–Ti–O": [105]}, "centre's_charge_e": {"intrinsic": 1.49, "Bader": 2.22}, "dipole_moment_D": 3.05, "highest_filled_level_eV": -7.32, "orbital_gap_eV": 6.47, "zero_point_energy_kJ_per_mol": 448.8, "entropy_at_298_K_J_per_mol_K": 474, "strongest_harmonic_infrared_bands_[cm⁻¹,km/mol]": [[680, 158], [832, 171], [1199, 635], [1224, 168], [2997, 188]], "atoms_Å": "Ti 0.000 0.000 0.000; C 2.332 -0.020 -0.423; C 1.691 0.267 -1.649; C 0.929 -0.855 -2.014; C 1.096 -1.840 -1.014; C 1.973 -1.326 -0.041; H 2.961 0.655 0.139; H 1.740 1.200 -2.189; H 0.292 -0.932 -2.882; H 0.612 -2.804 -0.985; H 2.252 -1.814 0.879; F -0.035 -0.536 1.715; C -2.389 -1.305 -1.419; O -1.599 -0.478 -0.638; H -3.030 -1.924 -0.785; H -3.029 -0.707 -2.076; H -1.782 -1.972 -2.044; C 0.539 3.023 -0.027; O -0.064 1.783 0.097; H 0.624 3.502 0.953; H 1.546 2.942 -0.455; H -0.058 3.672 -0.676"}}, {"species": "MeOH", "name": "methanol", "formula": "CH4O", "smiles": "CO", "spin": "singlet"}], "run_times": ["search over shapes, conformers and spins, with the learned potential OrbMol-v2, 4 runs (2 to 26 atoms): 10 to 214 s each on 4 vCPUs (AMD EPYC).", "PBE0-D3(BJ) relaxations and vibrations, in the DFT code (26 atoms): 368 s on 16 vCPUs (AMD EPYC).", "single points in four functionals, with PBE0's charges and bond orders, in the DFT code, 2 runs (26 to 28 atoms): 86 to 211 s each on 16 vCPUs (AMD EPYC).", "PBE0-D3(BJ) relaxations and vibrations, in the DFT code, 2 runs (2 to 6 atoms): 4 to 16 s each on 4 vCPUs (AMD EPYC).", "single points in four functionals, with PBE0's charges and bond orders, in the DFT code, 2 runs (2 to 6 atoms): 9 to 20 s each on 4 vCPUs (AMD EPYC).", "PBE0-D3(BJ) relaxations and vibrations, in the DFT code (22 atoms): 306 s on 8 vCPUs (AMD EPYC).", "single points in four functionals, with PBE0's charges and bond orders, in the DFT code (22 atoms): 276 s on 8 vCPUs (AMD EPYC).", "CCSD(T) in a triple-zeta basis, and MP2 in a quadruple-zeta one, in the DFT code, 2 runs (22 to 26 atoms): 30 to 46 s each on one H200.", "CCSD(T) in a triple-zeta basis, and MP2 in a quadruple-zeta one, in the DFT code, 2 runs (2 to 6 atoms): 3 to 5 s each on 4 vCPUs (AMD EPYC).", "search for the saddle point, with the learned potential OrbMol-v2 (28 atoms): 1,202 s on 4 vCPUs (AMD EPYC).", "PBE0-D3(BJ) saddle search and vibrations, in the DFT code (28 atoms): 195 s on 16 vCPUs (AMD EPYC).", "CCSD(T) in a triple-zeta basis, and MP2 in a quadruple-zeta one, in the DFT code (28 atoms): 73 s on one H100."]}